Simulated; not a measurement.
{"formula": "Sr2LaTa3O11", "space_group": "Immm", "property": "relaxed structure and formation energy", "method": {"name": "r²SCAN", "program": "dft", "known_error": "On oxides and halides in our tests, it missed measured formation enthalpies by 0.07 eV per atom and volumes by 1% on average. Its competing phases and elements may have used one too. Put on one zero, their energies agreed within 0.13 meV per atom in nine of ten, but about one magnetic run in fifty ended in another state."}, "notes": ["A learned potential took the relaxation's first steps, and DFT finished it. No distortion of lower symmetry was looked for, except any that an order of spins or orbitals brings, so the crystal may be unstable against one.", "The values with spin–orbit coupling rest on a further run, with no atom moved. All the others leave it out.", "The hull is built from a list of measured and predicted phases of these elements, in the same method. Most of those were relaxed by a learned potential and then loosely by DFT, which in a few left the potential's cell as it was.", "In our tests the cohesive energies of 22 transition metals missed by 0.4 eV per atom on average, and a compound carries its elements' errors in proportion.", "A label such as Ta1 counts that element's sites, in the structure's order.", "Our list of phases has no other structure of this formula, so none was compared.", "In a wide-gap oxide of Ti, V, Nb, Ta, Mo or W, the gap in r²SCAN is typically 0 to 15% below the measured edge of absorption, by our tests."], "structure": {"cell": {"a": 3.956, "b": 5.705, "c": 21.598}, "sites": [["Sr", "4i", 0, 0, 0.2962], ["La", "2b", 0, 0.5, 0.5], ["Ta", "2d", 0.5, 0, 0.5], ["Ta", "4i", 0, 0, 0.1356], ["O", "2c", 0.5, 0.5, 0], ["O", "4j", 0.5, 0, 0.1207], ["O", "8l", 0, 0.2366, 0.0596], ["O", "8l", 0, 0.2376, 0.1948]], "relaxed_in": "r²SCAN", "before_relaxation": {"source": "a calculated one from the Materials Project", "space_group": "Immm", "cell": {"a": 3.981, "b": 5.758, "c": 21.825}, "sites": [["Sr", "4i", 0, 0, 0.2952], ["La", "2b", 0, 0.5, 0.5], ["Ta", "2d", 0.5, 0, 0.5], ["Ta", "4i", 0, 0, 0.135], ["O", "2c", 0.5, 0.5, 0], ["O", "4j", 0.5, 0, 0.1201], ["O", "8l", 0, 0.2364, 0.0595], ["O", "8l", 0, 0.2375, 0.1946]]}}, "values": {"formation_energy_eV_per_atom": -3.374, "energy_above_hull_meV_per_atom": 24, "cohesive_energy_eV_per_atom": 7.06, "band_gap_eV": 3.59, "gap_is_direct": false, "least_direct_gap_eV": 3.68, "density_g_per_cm3": 7.04, "volume_Å3_per_atom": 14.34, "magnetic_order": "none", "formation_energy_with_spin_orbit_eV_per_atom": -3.372, "band_gap_with_spin_orbit_eV": 3.51, "least_direct_gap_with_spin_orbit_eV": 3.57, "dimensions_of_bonding": 3, "is_polar": false, "nearest_neighbours_Å": {"Ta–O": 1.86, "Sr–O": 2.49, "La–O": 2.61}, "neighbours": {"Sr": "6 O (4 at 2.49 and 2 at 2.58 Å) [2 more O at 3.37 Å]", "La": "12 O (2 at 2.61, 8 at 2.72 and 2 at 2.85 Å) [LaO₁₂ cuboctahedron]", "Ta1 and Ta2": "6 O at 1.86 to 2.13 Å [TaO₆ octahedron, uneven bonds, angles 79 to 99°]", "O1 and O3": "2 Ta at 1.98 to 2.13 Å (170 to 180° apart) and 2 La at 2.72 to 2.85 Å", "O2": "2 Ta at 2.00 Å (162° apart) and 1 La at 2.61 Å", "O4": "1 Ta at 1.86 Å and 3 Sr (2 at 2.49 and 1 at 2.58 Å)"}, "shortest_distances_of_other_pairs_Å": {"Sr–Ta": 3.47, "La–Ta": 3.47, "Sr–Sr": 3.96, "La–La": 3.96, "Ta–Ta": 3.96}, "lowest_mixture_of_other_formulas": [{"formula": "Sr2Ta2O7", "space_group": "Cmcm", "share_of_atoms": 0.647, "formation_energy_eV_per_atom": -3.331, "structure_is_from": "the Materials Project"}, {"formula": "LaTaO4", "space_group": "P2_1/c", "share_of_atoms": 0.353, "formation_energy_eV_per_atom": -3.521, "structure_is_from": "the Materials Project"}], "energy_above_that_mixture_meV_per_atom": 24}, "measured": ["Measured: volume 13.71 Å³/atom (diffraction)."], "notes_on_the_results": {"notes": ["Through its 6 O, Sr shares edges with 6 Sr and 1 Ta, and corners with 4 Ta. Through its 12 O, La shares faces with 2 La and 8 Ta, and corners with 2 La. Through its 6 O, Ta1 shares faces with 4 La, and corners with 6 Ta (Ta–O–Ta 170 to 180°). Through its 6 O, Ta2 shares faces with 2 La, an edge with 1 Sr, and corners with 4 Sr and 4 Ta (Ta–O–Ta 162 to 170°).", "The formation energy is relative to fcc Sr (ferromagnetic in r²SCAN, unlike the real metal; the moments lower that metal by about 8 meV per Sr atom), double hcp La, bcc Ta and O₂ molecules.", "The relaxed crystal is itself among the listed phases, one from the Materials Project, and the Materials Project or the COD lists a sample in its space group.", "No moments survive from a start with parallel spins.", "The band gap is indirect, from the zone-boundary point k = (0, 0, 1) to Γ. At their nearest, the two edges' k-points lie 0.29 Å⁻¹ apart. The least direct gap lies at a point near k = (0, 0, 0.5). Here k is in the reciprocal axes of the conventional cell."]}, "run_times": {"relaxation_and_ground_state": ["r²SCAN single point, 3 runs (17 atoms): from 7 s (25 k-points) to 19 s (40 k-points, spin-polarised) on 4 vCPUs (AMD EPYC), summing to 43 s.", "r²SCAN relaxation (17 atoms, 40 k-points, 7 steps): 18 s on 4 vCPUs (AMD EPYC).", "r²SCAN single point with band energies (17 atoms, 40 k-points, bands at 59 k-points): 8 s on 16 vCPUs (AMD EPYC).", "r²SCAN single point with band energies (17 atoms, 40 k-points, bands at 34 k-points): 15 s on 4 vCPUs (AMD EPYC).", "r²SCAN+SOC single point with band energies (17 atoms, 25 k-points, bands at 11 k-points): 10 s on 16 vCPUs (AMD EPYC).", "Together these used 9.9 vCPU-minutes."]}}